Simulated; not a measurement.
{"formula": "C9H12Cl2N4", "space_group": "P-1", "property": "effective masses", "method": {"name": "r²SCAN+rVV10 without spin–orbit coupling or phonons, as the bare bands' conductivity masses, averaged over each edge's carriers at 300 K", "program": "The DFT code and BoltzTraP2 26.3.1"}, "notes": ["A carrier's mass is the harmonic mean over directions.", "The distance to the next band is the least at one k-point, among the states within 0.1 eV of the edge.", "Values are capped at 50 mₑ. A heavier mass is only rough, and the interpolation's noise can make it far too light.", "Coordinates of k are in the reciprocal axes of the conventional cell.", "The remaining notes are on the crystal's structure and ground state.", "In a crystal of molecules, the gap in r²SCAN+rVV10 was typically 35 to 45% narrower than by G₀W₀ in our tests."], "values": {"electron_mass_mₑ": 8.3, "electron_masses_by_direction_mₑ": {"at 14° from b": 3.6, "at 18° from the normal to the bc plane": 13, "normal to the ab plane": "over 50"}, "electron_density_of_states_mass_mₑ": 9.9, "effective_density_of_conduction_states_at_300_K_per_cm3": 7.8e+20, "conduction_bottom_at": "near k = (0.28, 0.33, 0.56)", "distance_to_the_next_conduction_band_eV": 0.14, "hole_mass_mₑ": 5.1, "hole_masses_by_direction_mₑ": {"along [1−10]": 1.9, "at 5° from c": 16, "at 12° from [110]": "over 50"}, "hole_density_of_states_mass_mₑ": 8.6, "effective_density_of_valence_states_at_300_K_per_cm3": 6.3e+20, "valence_top_at": "zone-boundary point k = (0, 0, 0.5)", "distance_to_the_next_valence_band_eV": 0.03}, "structure": {"cell": {"a": 6.445, "b": 7.134, "c": 11.997, "alpha": 86.21, "beta": 78.02, "gamma": 79.91}, "sites": [["C", "2i", 0.0094, 0.2057, 0.3741], ["C", "2i", 0.0195, 0.7388, 0.5144], ["C", "2i", 0.0509, 0.8421, 0.1129], ["C", "2i", 0.1483, 0.861, 0.793], ["C", "2i", 0.1682, 0.8183, 0.6696], ["C", "2i", 0.1826, 0.3694, 0.8279], ["C", "2i", 0.2294, 0.7098, 0.4517], ["C", "2i", 0.2915, 0.1705, 0.7877], ["C", "2i", 0.368, 0.7921, 0.5964], ["H", "2i", 0.0162, 0.798, 0.8448], ["H", "2i", 0.1132, 0.2858, 0.5222], ["H", "2i", 0.1381, 0.5607, 0.0746], ["H", "2i", 0.1675, 0.1884, 0.3189], ["H", "2i", 0.1372, 0.4606, 0.7569], ["H", "2i", 0.2563, 0.038, 0.0829], ["H", "2i", 0.2832, 0.4372, 0.87], ["H", "2i", 0.2968, 0.7964, 0.8211], ["H", "2i", 0.3513, 0.8217, 0.0141], ["H", "2i", 0.3633, 0.1695, 0.697], ["H", "2i", 0.4142, 0.1066, 0.8361], ["H", "2i", 0.5105, 0.8102, 0.6268], ["N", "2i", 0.011, 0.6703, 0.0917], ["N", "2i", 0.112, 0.0637, 0.813], ["N", "2i", 0.228, 0.9081, 0.064], ["N", "2i", 0.3999, 0.7388, 0.4885], ["Cl", "2i", 0.2769, 0.6181, 0.316], ["Cl", "2i", 0.366, 0.3054, 0.1027]], "relaxed_in": "r²SCAN+rVV10", "starting_structure": "a measured one from the Crystallography Open Database"}, "ground_state": {"method": "r²SCAN+rVV10", "program": "dft", "energy_above_hull_meV_per_atom": 218, "magnetic_order": "none"}, "notes_on_the_results": {"notes": ["Electrons, whose edge lies at a point near k = (0.28, 0.33, 0.56): 3.56 mₑ at 14° from b, 12.6 at 18° from the normal to the bc plane and 290 normal to the ab plane, with a harmonic mean of 8.26. Their density-of-states mass, with all bands and valleys, is 9.88 mₑ. At the edge's own wavevector, the next band lies 0.40 eV higher. Among the states within 0.1 eV of the edge, that vertical distance falls to about 0.14 eV.", "The valence band comes within 0.02 eV of its top at a point near k = (0.28, 0.33, 0.56) too.", "Holes, whose edge lies at the zone-boundary point k = (0, 0, 0.5): 1.95 mₑ along [1−10], 15.7 at 5° from c and 140 at 12° from [110], with a harmonic mean of 5.14. Their band comes within 0.02 eV of that edge at a point near k = (0.28, 0.33, 0.56), where the gap counts as direct. Their density-of-states mass, with all bands and valleys, is 8.56 mₑ. At the edge's own wavevector, the next band lies 0.12 eV lower. Among the states within 0.1 eV of the edge, that vertical distance falls to about 0.03 eV.", "The remaining notes are on the crystal's structure and ground state.", "Its volume ends 6% smaller than in the measured structure from which it began. The calculation leaves out thermal and zero-point expansion."], "on_the_method": {"known_error": "We have no test on crystals of molecules or on bands as narrow as its electrons' and holes', whose masses depend strongly on the functional, and whose real carriers often hop as small polarons."}}, "run_times": {"this_property": ["r²SCAN+rVV10 single point with band energies, 5 runs (54 atoms, 24 k-points): from 11 s (bands at 1 k-point) to 47 s (bands at 320 k-points) on 16 vCPUs, summing to 2.4 min.", "BoltzTraP2, band interpolation and Boltzmann transport (54 atoms, 6 bands, 313 irreducible k-points): 3 s on 4 vCPUs (Intel Xeon).", "Together these used 39 vCPU-minutes."]}}